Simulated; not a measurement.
{"formula": "Ni3MoO4(TeO3)2", "space_group": "P2_12_12_1", "property": "Bader charges", "method": {"name": "r²SCAN+U (U = 2.4 eV on Ni and 2.7 eV on Mo), with Bader's analysis of the density", "program": "our DFT code", "known_error": "In our tests on over 100 crystals, our DFT code's and VASP's mean charges of an element differed by 0.01 e in the median, and by about 0.3 e at most, in perchlorates, where our DFT code's match a calculation with all the electrons."}, "notes": ["Sites are numbered by element in the order of the structure's list, and are given only where an element's atoms differ by 0.05 e or more.", "A Bader charge is not an oxidation state: in a salt it's usually smaller, and in an alloy it also counts how the atoms share the space.", "Our own script averages the atoms' charges, and gives any maximum of the density on a bond between two like atoms of a non-metal or metalloid to those atoms.", "The values leave out spin–orbit coupling.", "The remaining notes are on the crystal's structure and ground state.", "In our tests on oxides of divalent Mn or Ni, the gap in r²SCAN with a U was mostly too narrow, by up to 1.8 eV.", "r²SCAN+U can choose the wrong magnetic order, or give one to a crystal that really has none."], "structure": {"cell": {"a": 4.963, "b": 10.204, "c": 17.629}, "sites": [["Ni", "4a", 0.2003, 0.2182, 0.0669], ["Ni", "4a", 0.2475, 0.0382, 0.2299], ["Ni", "4a", 0.2479, 0.3903, 0.2158], ["Mo", "4a", 0.2041, 0.5139, 0.8975], ["Te", "4a", 0.1918, 0.7216, 0.1839], ["Te", "4a", 0.1935, 0.0323, 0.9183], ["O", "4a", 0.0422, 0.2129, 0.2307], ["O", "4a", 0.0682, 0.6503, 0.6175], ["O", "4a", 0.0717, 0.1442, 0.7154], ["O", "4a", 0.0732, 0.5774, 0.4556], ["O", "4a", 0.0789, 0.4203, 0.7079], ["O", "4a", 0.0772, 0.4421, 0.3183], ["O", "4a", 0.0803, 0.9793, 0.3319], ["O", "4a", 0.0841, 0.9154, 0.6279], ["O", "4a", 0.0991, 0.8415, 0.4712], ["O", "4a", 0.1096, 0.6489, 0.9487]], "relaxed_in": "r²SCAN+U (U = 2.4 eV on Ni and 2.7 eV on Mo)", "starting_structure": "a measured one from the Crystallography Open Database"}, "values": {"mean_charges_e": {"Ni": 1.39, "Mo": 2.76, "Te": 2.36, "O": -1.17}, "charges_of_unlike_sites_e": {"O1": -1.23, "O2": -1.22, "O3": -1.25, "O4": -1.07, "O5": -1.25, "O6": -1.15, "O7": -1.25, "O8": -1.1, "O9": -1.23, "O10": -0.92}, "mean_basin_volumes_Å3": {"Ni": 9.1, "Mo": 10.5, "Te": 21.1, "O": 14.2}}, "ground_state": {"method": "r²SCAN+U", "program": "our DFT code", "energy_above_hull_meV_per_atom": 0, "magnetic_order": "antiferromagnetic"}, "run_times": {"this_property": ["Our DFT code, r²SCAN+U single point with Bader charges (64 atoms, 48 k-points, spin-polarised): 14 min on 16 vCPUs (AMD EPYC)."]}}